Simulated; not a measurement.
{"formula": "CoMn4O8", "space_group": "C2/m", "property": "orbital make-up of the electronic states", "method": {"name": "r²SCAN+U (U = 2.3 eV on Co and 1.7 eV on Mn), with Löwdin's projections of the states", "program": "our DFT code", "known_error": "In our tests on eleven compounds of Cr to Ni, VASP's U, which acts on other orbitals than our DFT code's, gave the d states 1 to 9 points more of the valence edge, in one made the lowest empty state another band's, and moved the d states' centre up by up to 0.4 eV and the anion's p down by up to 0.6 in the five where those were compared, while another choice of orbitals often changes a share by 10 to 60% of itself."}, "notes": ["Our DFT code projects the states on free atoms' orbitals, made orthogonal by Löwdin's method, and our own script averages over energy, so counts and shares are approximate.", "A shell's centre is the mean energy of the middle 80% of its filled states, over all its element's atoms, and its marks are the means around their 10% and 90% points. Its count includes its share of the bonds, so a formally empty shell has one too.", "What a shell has below the lowest energy that is counted, as in the 2s bands of N, O and F, is left out, so its count can be short.", "Energies are from the Fermi level, and states are counted down to −12 eV. A shell may have gaps between its marks, so its centre is a mean and needn't be a level. Weight in a distant band can pull a mark far out, and the centre too.", "The U lowers the filled states of the shell that it acts on and raises the empty ones, so these figures depend on its size.", "Densities of states are of both spins, and are converged to about 5%, except beside narrow peaks and in dips. Those at the Fermi level are averaged over about 0.1 eV, so beside a steep edge they take in its tail.", "The rest of the states lies in shells that aren't named, such as most elements' outer s, or in no orbital, as between the atoms. Most metals' empty p shells aren't projected on, so their neighbours' counts and shares take in part of that weight.", "The remaining notes are on the crystal's structure and ground state.", "r²SCAN+U can choose the wrong magnetic order, or give one to a crystal that really has none."], "caution": "The crystal's structure or ground state is in some doubt; see the notes after the results.", "values": {"filled_shells": {"Co 3d": {"electrons_per_atom": 7.2, "centre_eV": -3.79, "lower_mark_eV": -6.8, "upper_mark_eV": -2.3}, "Mn 3d": {"electrons_per_atom": 4.9, "centre_eV": -5.07, "lower_mark_eV": -7.7, "upper_mark_eV": -2.6}, "O 2p": {"electrons_per_atom": 5.0, "centre_eV": -4.99, "lower_mark_eV": -7.3, "upper_mark_eV": -2.6}}, "states_at_the_fermi_level_per_eV_per_atom": 0.017, "mean_states_per_eV_per_atom_in_ranges_from_the_fermi_level": {"−1.5 to 0 eV": 0.056, "−0.3 to 0 eV": 0.015, "0 to 0.3 eV": 0.086, "0 to 1.5 eV": 0.48}, "shares_at_the_fermi_level_percent": {"Mn 3d": 51, "O 2p": 43, "Co 3d": 1, "the rest": 6}, "states_at_the_fermi_level_per_eV_per_atom_of_its_element": {"Co 3d": 0.001, "Mn 3d": 0.028, "O 2p": 0.012}}, "structure": {"cell": {"a": 10.13, "b": 5.683, "c": 5.975, "beta": 121.63}, "sites": [["Co", "2a", 0, 0, 0], ["Mn", "2b", 0, 0.5, 0], ["Mn", "2c", 0, 0, 0.5], ["Mn", "4e", 0.25, 0.25, 0], ["O", "4i", 0.2249, 0, 0.1885], ["O", "4i", 0.2464, 0, 0.7859], ["O", "8j", 0.0279, 0.2451, 0.8066]], "relaxed_in": "r²SCAN+U (U = 2.3 eV on Co and 1.7 eV on Mn)", "starting_structure": "a calculated one from the Alexandria database"}, "ground_state": {"method": "r²SCAN+U", "program": "our DFT code", "energy_above_hull_meV_per_atom": 89, "magnetic_order": "ferromagnetic", "kind_of_order_is_decided_in_this_method": false}, "notes_on_the_results": {"notes": ["Within 1.5 eV of the Fermi level the density of states, per eV and atom and averaged over about 0.1 eV, is highest (0.97) at +0.95 eV. Within 1.5 eV of the Fermi level it is lowest (0.012) at −0.05 eV.", "The remaining notes are on the crystal's structure and ground state.", "The electrons with a U may settle in several states, and this is the lowest that a search found in this cell.", "The crystal comes out as a metal with its U, which suits insulators: a U favours moments, and an order of charges or orbitals that would open a gap can be missed."]}, "run_times": {"this_property": ["Our DFT code, r²SCAN+U single point with density of states (13 atoms, 448 k-points, 2,925-point k-mesh for the density of states, spin-polarised): 1.9 min on 16 vCPUs (AMD EPYC)."]}}